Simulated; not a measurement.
{"material": "amorphous Si₈₁B₁₉ oxynitride with 55% N", "family": "silicate glasses and oxynitrides", "design": {"base": "Si", "second": "B", "second_percent": 19, "third": null, "third_percent": 0, "fourth": null, "fourth_percent": 0, "nitrogen": 55}, "nominal_atomic_percent": {"B": 7.62, "N": 32.95, "O": 26.96, "Si": 32.48}, "method": "One cell of this glass, which learned potentials quenched from the melt and DFT then relaxed. One cell's values scatter about the glass's. Springs kept the hot anions from pairing. So fast a quench leaves more disorder than a real glass has, and the composition may really crystallise or unmix. VASP then calculated the cells in r²SCAN+rVV10 at one k-point, without spin. A cell counts as relaxed if no force is over 0.15 eV/Å. A learned potential proposes how the ions follow a strain or a field, and directions in which it slides are pinned. That can leave one cell's modulus a fifth too high. The moduli are Voigt's averages, an upper bound. Neighbours are counted within 1.32 times the cation's usual distance to its three nearest anions, and their means are over the cations. The mean bond length averages each kind of bond's median. The formation energy is from the elements' crystals and molecules, whose runs had their own cutoff and k-meshes, with no correction. The electrons' responses are plain r²SCAN's. The spectrum is of independent electrons on a finer mesh, with the empty bands raised by HSE06's shift. Tauc's line is fitted where α is 30,000 to 200,000 per cm, and no gap is given where it ends well below the cells' lowest transitions. The index is at 633 nm, from ε∞ in a finite field, with that spectrum's dispersion.", "check_against_measurements": {"summary": "Against measurements on dense films and bulk glasses of oxides and oxynitrides, this method's mean error, and its root-mean-square error in a change, were: density 1% low and 5% (45 cases); Young's modulus 18% low and 21% (29 cases); index 1% high and 3% (34 cases); dielectric constant κ 3% low and 37% (76 cases); Tauc gap 13% low and 23% (31 cases, and 1 with no value). Over amorphous materials of all sorts, they were 1% high and 2% for 50 bond lengths, and 1% high and 13% for 53 coordination numbers. No formation energy or thermal conductivity was compared.", "properties": {"density": {"bar": "met", "least_change_taken_as_resolved": "12%"}, "Young's modulus": {"bar": "missed, with an error in a change of 21% (23% among films), against a bar of 11% and 64% for predicting no change", "least_change_taken_as_resolved": "26%"}, "refractive index": {"bar": "missed, with an error in a change of 4.1% among films, against a bar of 3.5% and 19% for predicting no change", "least_change_taken_as_resolved": "7%"}, "dielectric constant κ": {"bar": "missed, with an error in a change of 37% (45% among films), against a bar of 15% and 90% for predicting no change", "least_change_taken_as_resolved": "57%"}, "Tauc gap": {"bar": "missed, with an error in a change of 23%, against a bar of 9% and 39% for predicting no change", "least_change_taken_as_resolved": "26%"}, "mean bond length": {"bar": "missed, with an error in a change of 2.7% among films, against a bar of 2% and 22% for predicting no change", "least_change_taken_as_resolved": "4%"}, "mean coordination number": {"bar": "missed, with an error in a change of 13% (15% among films), against a bar of 10% and 69% for predicting no change", "least_change_taken_as_resolved": "17%"}}}, "caution": "Some of these results are doubtful; see the notes after them.", "atoms_in_the_cell": {"B": 7, "N": 33, "O": 27, "Si": 33}, "density_g_per_cm3": 2.654, "youngs_modulus_gpa": 158.654, "mean_coordination": 3.775, "mean_bond_length_angstrom": 1.658, "formation_energy_ev_per_atom": -1.797, "static_dielectric_constant": 6.09, "refractive_index": 1.779, "tauc_gap_ev": 4.811, "bulk_modulus_gpa": 111.857, "shear_modulus_gpa": 62.778, "electronic_dielectric_constant": 3.097, "hse06_gap_between_levels_at_gamma_ev": 4.214, "failures": [], "structure_from_the_learned_potential": {"cubic_cell_side_angstrom": 10.596, "positions_angstrom": {"B": [[6.843, 9.976, 8.138], [4.164, 7.155, 8.649], [5.767, 1.725, 4.242], [10.178, 2.811, 9.647], [5.695, 5.283, 1.178], [6.023, 1.114, 6.732], [0.08, 7.625, 5.291]], "N": [[3.282, 1.381, 8.56], [5.652, 7.583, 2.759], [4.095, 9.137, 4.509], [6.901, 2.21, 6.97], [8.825, 4.583, 3.12], [9.765, 9.422, 10.094], [2.832, 4.06, 3.618], [7.069, 4.693, 8.523], [0.473, 0.551, 4.446], [5.702, 0.232, 7.893], [5.433, 0.816, 5.456], [7.03, 2.535, 4.285], [7.033, 5.884, 1.213], [1.334, 8.336, 5.467], [5.113, 6.526, 7.902], [4.844, 3.719, 8.046], [0.492, 0.173, 1.545], [6.275, 2.143, 9.667], [0.674, 6.927, 9.769], [9.506, 1.956, 3.169], [4.788, 0.309, 0.247], [8.412, 0.63, 0.447], [7.687, 3.196, 1.366], [9.563, 8.715, 5.411], [2.522, 3.275, 6.56], [3.351, 7.413, 9.564], [2.496, 5.694, 1.022], [0.405, 3.702, 4.738], [4.89, 1.956, 3.057], [4.999, 5.066, 10.531], [3.157, 6.719, 3.677], [7.637, 6.993, 6.845], [5.069, 4.942, 2.515]], "O": [[8.349, 7.388, 3.168], [5.748, 10.276, 2.598], [2.004, 8.543, 0.814], [8.226, 4.42, 6.117], [8.809, 2.843, 9.609], [9.991, 8.217, 7.805], [10.308, 6.34, 5.074], [0.685, 5.699, 2.895], [5.481, 8.645, 6.559], [5.484, 6.291, 5.142], [1.552, 9.528, 8.946], [7.563, 8.573, 1.045], [0.201, 1.588, 9.847], [2.742, 4.034, 9.342], [9.46, 5.384, 0.432], [9.057, 9.87, 3.04], [3.25, 9.93, 6.882], [3.087, 0.142, 2.202], [7.829, 9.757, 7.184], [6.956, 9.111, 4.496], [0.297, 3.957, 9.538], [9.254, 2.034, 5.891], [9.524, 5.646, 8.225], [7.018, 9.382, 9.348], [1.614, 8.939, 3.176], [3.507, 3.2, 1.191], [0.914, 0.223, 6.949]], "Si": [[10.308, 5.489, 9.639], [10.134, 0.379, 0.131], [10.318, 2.121, 4.685], [2.63, 8.254, 4.243], [4.612, 0.6, 1.84], [10.173, 0.424, 2.944], [8.147, 5.416, 7.433], [5.928, 7.109, 6.498], [3.367, 4.457, 0.164], [1.875, 9.78, 1.818], [7.851, 2.858, 5.788], [8.653, 8.385, 6.928], [8.335, 4.82, 1.433], [2.261, 0.056, 7.956], [4.166, 3.443, 2.679], [2.076, 3.7, 5.103], [5.44, 5.124, 8.843], [5.556, 9.056, 3.585], [6.412, 3.104, 8.294], [3.254, 3.076, 8.056], [4.867, 6.311, 3.595], [8.458, 8.77, 4.011], [4.585, 9.91, 5.993], [0.555, 9.927, 5.636], [8.147, 2.945, 2.991], [2.15, 7.118, 0.061], [4.925, 0.972, 9.38], [2.282, 5.552, 2.741], [10.234, 5.074, 3.966], [8.092, 9.595, 10.537], [7.164, 7.356, 1.996], [7.69, 2.123, 0.015], [0.25, 8.512, 9.159]]}}, "structure_relaxed_by_dft": {"cubic_cell_side_angstrom": 10.588, "positions_angstrom": {"B": [[6.827, 9.969, 8.113], [4.166, 7.199, 8.64], [5.761, 1.722, 4.232], [10.161, 2.795, 9.613], [5.693, 5.277, 1.177], [6.016, 1.117, 6.721], [0.089, 7.611, 5.302]], "N": [[3.268, 1.38, 8.565], [5.645, 7.576, 2.758], [4.093, 9.126, 4.517], [6.889, 2.209, 6.969], [8.826, 4.579, 3.118], [9.758, 9.395, 10.095], [2.825, 4.054, 3.617], [7.049, 4.703, 8.496], [0.486, 0.556, 4.443], [5.679, 0.226, 7.876], [5.43, 0.815, 5.448], [7.018, 2.541, 4.282], [7.032, 5.878, 1.203], [1.339, 8.324, 5.484], [5.091, 6.525, 7.895], [4.834, 3.709, 8.052], [0.5, 0.184, 1.539], [6.268, 2.128, 9.659], [0.7, 6.911, 9.737], [9.496, 1.961, 3.173], [4.792, 0.298, 0.252], [8.406, 0.624, 0.435], [7.691, 3.199, 1.358], [9.56, 8.704, 5.396], [2.512, 3.277, 6.568], [3.399, 7.438, 9.605], [2.488, 5.695, 1.024], [0.401, 3.697, 4.743], [4.886, 1.959, 3.048], [4.991, 5.065, 10.526], [3.16, 6.705, 3.682], [7.633, 6.996, 6.84], [5.063, 4.939, 2.511]], "O": [[8.355, 7.38, 3.148], [5.751, 10.28, 2.616], [1.968, 8.546, 0.805], [8.239, 4.412, 6.118], [8.79, 2.838, 9.583], [9.98, 8.22, 7.791], [10.297, 6.325, 5.107], [0.684, 5.709, 2.919], [5.488, 8.639, 6.557], [5.484, 6.269, 5.146], [1.546, 9.517, 8.934], [7.54, 8.572, 1.036], [0.189, 1.567, 9.813], [2.734, 4.053, 9.329], [9.476, 5.38, 0.435], [9.062, 9.869, 3.038], [3.245, 9.904, 6.891], [3.09, 0.127, 2.215], [7.823, 9.767, 7.158], [6.961, 9.1, 4.491], [0.293, 3.941, 9.507], [9.24, 2.02, 5.892], [9.52, 5.651, 8.215], [7.023, 9.362, 9.316], [1.611, 8.918, 3.179], [3.491, 3.196, 1.187], [0.914, 0.237, 6.944]], "Si": [[10.315, 5.482, 9.624], [10.129, 0.363, 0.128], [10.311, 2.116, 4.691], [2.631, 8.24, 4.254], [4.61, 0.597, 1.844], [10.172, 0.438, 2.936], [8.144, 5.421, 7.422], [5.922, 7.101, 6.494], [3.361, 4.461, 0.166], [1.866, 9.771, 1.826], [7.841, 2.852, 5.788], [8.648, 8.393, 6.909], [8.341, 4.824, 1.435], [2.257, 0.058, 7.951], [4.158, 3.445, 2.674], [2.071, 3.687, 5.102], [5.421, 5.128, 8.839], [5.55, 9.048, 3.589], [6.41, 3.104, 8.293], [3.246, 3.074, 8.063], [4.869, 6.299, 3.597], [8.461, 8.761, 3.998], [4.586, 9.908, 6.0], [0.572, 9.923, 5.63], [8.135, 2.947, 2.99], [2.163, 7.122, 0.062], [4.916, 0.963, 9.376], [2.275, 5.549, 2.743], [10.219, 5.076, 3.984], [8.082, 9.584, 10.519], [7.154, 7.351, 1.985], [7.68, 2.12, 0.013], [0.252, 8.495, 9.149]]}}, "notes_on_the_results": {"known_limit": "Over the 6 cells of amorphous Si₈₁B₁₉ oxynitride with 55% N, 4 of the 46 B atoms have only two neighbours. The learned potential's fast quench often leaves such atoms, so boron's coordination here, and the properties that depend on it, needn't be a real glass's."}, "run_times": ["melt and quench on the learned potential PET-MAD-S 1.6 (with VASP's single points, to correct its pressure), 5 runs (97 to 102 atoms): 7,801 to 8,341 s each on 4 vCPUs (AMD EPYC).", "r²SCAN+rVV10 relaxation in VASP, 6 runs (97 to 102 atoms): 201 to 651 s each on 16 vCPUs (AMD EPYC, Intel Xeon).", "r²SCAN response to a field in VASP, 4 runs (97 to 102 atoms): 838 to 1,779 s each on 16 vCPUs (AMD EPYC).", "r²SCAN+rVV10 force constants in VASP, 4 runs (97 to 102 atoms): 229 to 517 s each on 16 vCPUs (AMD EPYC, Intel Xeon).", "r²SCAN+rVV10 elastic constants in VASP, 6 runs (97 to 102 atoms): 456 to 987 s each on 16 vCPUs (AMD EPYC, Intel Xeon).", "HSE06 levels in VASP, 4 runs (97 to 102 atoms): 104 to 179 s each on 16 vCPUs (AMD EPYC).", "r²SCAN optical spectrum in VASP, 4 runs (97 to 102 atoms): 259 to 570 s each on 16 vCPUs (AMD EPYC, Intel Xeon).", "melt and quench on the learned potential PET-MAD-S 1.6 (100 atoms): 8,391 s on 4 vCPUs (AMD EPYC)."]}